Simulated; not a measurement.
{"material": "amorphous Ge₄₃As₉Te₂₅Se₂₃", "nominal_atomic_percent": {"As": 9.0, "Ge": 43.0, "Se": 23.0, "Te": 25.0}, "how_its_cells_were_made": "A learned potential (a NEP) cooled 6 melts of about 100 atoms (starting temperature 1200 K) at 0.7 K/ps, under 0.3 GPa, and another, PET-MAD, annealed them. VASP, in r²SCAN+rVV10 without spin, then relaxed each glass's atoms and volume at 0 K. The melts were cooled under a load, which was chosen to bring six trial glasses near their measured densities. So fast a quench leaves more disorder than a real glass has, and the composition may really crystallise or unmix.", "cell": "Number 3 of 6. One cell's values scatter about the glass's.", "atoms_in_the_cell": {"As": 8, "Ge": 43, "Se": 23, "Te": 25}, "structure": {"method": "A learned potential's quench, last relaxed in r²SCAN+rVV10 by our DFT code.", "cubic_cell_side_angstrom": 14.046, "positions_angstrom": {"As": [[14.02, 4.94, 7.4], [2.81, 9.04, 0.64], [3.43, 3.65, 5.2], [3.45, 3.52, 9.22], [8.57, 13.13, 2.42], [1.87, 3.73, 0.36], [11.97, 5.42, 3.85], [7.05, 11.21, 13.32]], "Ge": [[12.88, 3.81, 5.51], [7.66, 10.9, 1.66], [9.86, 10.43, 10.67], [0.66, 12.62, 2.13], [13.49, 0.68, 13.73], [9.21, 1.57, 0.53], [10.65, 1.14, 10.8], [4.88, 5.41, 8.52], [2.22, 3.56, 11.83], [1.92, 1.27, 0.13], [11.5, 8.27, 8.38], [11.4, 1.96, 6.34], [9.65, 4.79, 3.83], [8.23, 7.02, 9.0], [12.42, 13.55, 5.82], [4.65, 7.4, 0.88], [13.09, 8.97, 2.46], [0.39, 11.38, 8.19], [11.84, 4.23, 12.87], [5.72, 2.04, 12.0], [9.14, 8.8, 1.76], [10.77, 12.17, 2.99], [4.98, 12.6, 13.96], [3.95, 4.96, 0.71], [7.9, 11.56, 7.58], [0.61, 12.27, 5.81], [10.19, 10.53, 8.22], [14.04, 4.36, 1.87], [2.01, 3.55, 7.23], [5.55, 2.37, 5.88], [13.78, 6.89, 1.14], [8.77, 12.26, 11.98], [6.12, 9.27, 11.91], [7.43, 13.26, 4.65], [7.93, 3.23, 6.58], [11.71, 7.45, 11.0], [12.95, 4.17, 10.57], [6.68, 5.52, 2.98], [0.81, 6.89, 6.23], [2.11, 8.21, 7.9], [5.02, 9.5, 8.77], [11.76, 7.83, 4.27], [2.58, 0.07, 7.89]], "Se": [[0.98, 5.48, 10.78], [2.01, 12.5, 9.55], [5.59, 0.69, 4.19], [11.2, 10.37, 1.43], [1.39, 7.44, 13.51], [4.63, 4.44, 12.46], [5.28, 3.75, 2.33], [7.97, 13.9, 10.45], [12.27, 3.0, 0.84], [6.43, 7.37, 13.41], [10.05, 6.44, 7.61], [6.92, 8.4, 7.62], [11.06, 11.58, 5.27], [2.82, 13.21, 5.74], [9.11, 8.01, 11.08], [0.75, 1.56, 7.71], [0.48, 9.27, 9.33], [7.04, 5.0, 9.51], [7.71, 5.5, 5.2], [12.94, 8.5, 6.29], [3.54, 9.67, 6.76], [5.76, 7.7, 2.99], [8.69, 5.26, 1.71]], "Te": [[9.35, 8.74, 4.46], [10.56, 13.45, 13.47], [12.11, 9.96, 11.86], [11.46, 6.69, 13.74], [6.18, 11.97, 9.61], [0.94, 10.54, 3.75], [12.54, 0.07, 2.91], [9.44, 2.24, 4.4], [1.61, 6.95, 3.81], [3.45, 0.54, 12.07], [0.52, 2.63, 3.86], [8.5, 0.01, 6.92], [6.53, 1.02, 0.29], [2.75, 0.14, 2.33], [3.6, 10.19, 12.48], [13.48, 1.54, 11.13], [3.65, 7.33, 9.93], [4.87, 1.4, 8.43], [5.16, 11.12, 2.36], [0.45, 12.0, 13.72], [10.63, 2.94, 8.63], [4.31, 5.98, 6.01], [12.02, 12.54, 8.61], [9.45, 3.21, 12.22], [6.53, 10.94, 5.4]]}}, "density": {"method": "The volume that VASP's r²SCAN+rVV10 gave after the learned potential's quench.", "known_error": "It was about 4% under the measured density in 32 chalcogenide glasses and films.", "g_per_cm3": 5.23}, "thermal_conductivity": {"method": "Calculated by the harmonic theory of Allen and Feldman, in r²SCAN+rVV10 without spin, by our plane-wave PAW DFT code. That relaxed the cell's atoms again at its volume, to 0.003 eV/Å, and found its force constants by perturbation theory, at 300 eV and Γ. They were interpolated to 4×4×4 wavevectors. The long-ranged forces of the Born charges are left out in this cell, where the filled and empty levels at that k-point, which may be a defect's, lie within 0.5 eV, and the levels there are smeared by 0.05 eV. A mode's diffusivity sums its couplings to the others by the heat flux, and we gave that sum's delta function a Gaussian's standard deviation of 0.38 meV, which is four spacings of the lower half of the modes. The modes have Bose–Einstein statistics, and the structure is frozen at every temperature. Anharmonicity, the long free paths of sound waves, any electrons' heat and a film's interfaces are left out.", "known_error": "It usually reads low, and it failed its check on changes. For about 35 chalcogenide glasses and films at room temperature, it gave a median of about 0.75 of the measured value, and 0.6 to 1.15 for eight in ten. Most bulk selenides read about 0.7, as did Ge₂Sb₂Te₅, the best-measured film, while one laboratory's films and two Te-rich glasses mostly read high. It followed the changes among bulk Ge–Ga–Se glasses, but among like tellurides it did worse than assuming none. Other temperatures are unchecked, and many such glasses soften or crystallise below 600 K.", "at_300_k_w_per_m_k": 0.181, "along_x_y_and_z_at_300_k_w_per_m_k": [0.203, 0.19, 0.152], "by_temperature_w_per_m_k": {"100 K": 0.165, "150 K": 0.174, "200 K": 0.178, "250 K": 0.18, "300 K": 0.181, "400 K": 0.182, "500 K": 0.183, "600 K": 0.183}}, "run_times": ["r²SCAN+rVV10 relaxation, perturbation theory and Allen–Feldman sums in our DFT code (99 atoms): 918 s on 16 vCPUs (AMD EPYC)."]}